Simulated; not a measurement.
{"material": "P6₃/mmc NiSb(10-10) on P4₁32 Nb₃Al₂C(100)", "family": "joints between two conductors", "design": {"substrate": "Nb3Al2C", "film": "NiSb", "fit": 1}, "method": "One abrupt interface between two stoichiometric slabs in vacuum, at 0 K, with the film strained to the substrate. Indices are on the axes of each space group's standard setting. Each crystal was relaxed beforehand in r²SCAN+rVV10 in VASP. The learned potential PET-MAD ranked its faces and endings, and with D3 chose the arrangement, and but for magnetic metals and some other magnets set the film's thinning and inner displacements and each slab's far face, which DFT holds as they are. r²SCAN+rVV10 in our DFT code (PAW, 480 eV, dipole correction) relaxed up to 6 Å on each side of the interface, and the same atoms of each slab alone, for up to three pairs of endings. The values are those of the pair with the highest work of separation less the cost of its two cuts, which is the potential's less what the bare slabs gain in DFT.", "check_against_measurements": {"summary": "The works were compared with published values for 30 pairs. The 6 pairs of solid elements, whose values rest on estimated surface energies, were 0.27 J/m² off (root mean square), but the 24 of a metal on a carbide, nitride or boride, mostly measured as liquid drops and then raised by 28% (the median by which the solid metals' calculated surface energies exceed their liquids' measured surface tensions), were 1.3 J/m² too high on average, and their differences hardly beat predicting none (1.15 against 1.26 J/m²). The work functions of 41 faces, nearly all of elements, were 0.31 eV off, and 0.11 eV too low on average. Works between other compounds, and the distance, are unchecked. About a fifth of the library was added after this comparison: most of its magnets, ordered alloys and semimetals, every crystal of over 24 atoms, and those with Pr, Nd or a noble gas.", "properties": {"work of separation": {"bar": "missed, with an error in a change of 1.18 J/m², against a bar of 0.45 and 1.44 for predicting no change", "least_change_taken_as_resolved": "1.45 J/m²"}, "contact potential": {"bar": "missed, with an error in a change of 0.41 eV, against a bar of 0.30 and 0.82 for predicting no change", "least_change_taken_as_resolved": "0.45 eV"}}}, "warnings": ["Nothing tests how far the two crystals would react in time, or whether this interface could be grown. Other faces, endings or oxygen contents can give very different values."], "caution": "Some of these results are doubtful; see the notes after them.", "substrate": {"formula": "Nb3Al2C", "space_group": "P4_132", "lattice_lengths_A": [7.081, 7.081, 7.081], "face": "(100)", "cells_in_the_ending": 1, "outer_planes_before_relaxing": "NbC, NbAl at 0.5 Å, NbAl at 1.3 Å, NbC at 1.8 Å", "on_the_relaxed_bare_face": "each element's outermost atom lies at a depth of 0.0 Å for C, 0.0 Å for Nb and 0.2 Å for Al", "bare_work_function_eV": 4.05}, "film": {"formula": "NiSb", "space_group": "P6_3/mmc", "lattice_lengths_A": [3.915, 3.915, 5.102], "face": "(10-10)", "cells_in_the_ending": 1, "outer_planes_before_relaxing": "Sb, Ni₂ at 1.1 Å, Sb at 2.3 Å", "on_the_relaxed_bare_face": "each element's outermost atom lies at a depth of 0.0 Å for Sb and 1.2 Å for Ni", "note": "The lattice lengths are the unstrained crystal's, and the bare levels the strained film's.", "bare_work_function_eV": 4.7}, "fit": "8 cells of NiSb(10-10) on 3 of Nb₃Al₂C(100), with [0001] along [011], in 150.4 Å² and 254 atoms; the film is strained by −1.8% and −4.1% in the plane and +3.0% along its normal", "values": {"work_of_separation_J_per_m2": 2.39, "shortest_distance_across_A": 1.85, "contact_potential_eV": 0.65}, "standard_errors": {}, "definitions": {"work_of_separation_J_per_m2": "The energy to part the interface into two relaxed slabs, with the film still strained.", "shortest_distance_across_A": "The shortest distance between an atom of the substrate and one of the film.", "contact_potential_eV": "The film's work function less the substrate's, on the bare faces that join."}, "search": ["the learned potential PET-MAD, with D3's dispersion, relaxed 30 placings of 3 pairs of endings, and has a work of separation of 2.67 J/m² for this one", "Nb₃Al₂C ends, before relaxing and in one cell of its face, in NbC, NbAl at 0.5 Å, NbAl at 1.3 Å, NbC at 1.8 Å", "NiSb ends, before relaxing and in one cell of its face, in Sb, Ni₂ at 1.1 Å, Sb at 2.3 Å"], "other_endings": ["in the same DFT with Nb₃Al₂C ending in NbAl, NbC at 0.6 Å, NbAl at 1.0 Å, NbAl at 1.9 Å, which ranks 0.18 J/m² behind: contact potential +0.72 eV and work of separation 2.20 J/m², with a bare work function of 3.98 eV for Nb₃Al₂C and Sb–C nearest across (its joined cell's furthest atom, of Ni, moved 1.52 Å; less sure, for a rearranged joined cell)", "in the same DFT with Nb₃Al₂C ending in NbAl, NbAl at 0.9 Å, NbC at 1.4 Å, NbAl at 1.9 Å, which ranks 0.25 J/m² behind: contact potential +0.54 eV and work of separation 2.14 J/m², with a bare work function of 4.16 eV for Nb₃Al₂C and Ni–Al nearest across (its joined cell's furthest atom, of Sb, moved 1.32 Å; less sure, for a rearranged joined cell)"], "bonding": "shortest distance across 1.85 Å (Ni–C, the film's atom first); contacts within 1.17 times their covalent radii and 0.7 Å of both atoms' shortest: Ni–C 1.3 per nm² at 1.85–1.89 Å, Ni–Al 4.7 per nm² at 2.38–2.81 Å, Sb–C 0.7 per nm² at 2.42 Å, Sb–Al 3.3 per nm² at 2.63–2.97 Å, Sb–Nb 11.3 per nm² at 2.66–3.28 Å, Ni–Nb 7.3 per nm² at 2.75–3.34 Å", "structure": {"cell_A": [[7.081, 7.081, 0.0], [-14.162, 7.081, 0.0], [0.0, 0.0, 40.32]], "symbols": "Al Nb Nb Al Nb C Al Nb Nb Al Nb C Al Nb Nb Al Nb C Al Nb Nb Al Nb C Al Nb Nb Al Nb C Al Nb Nb Al Nb C Al Nb Nb Al Nb C Al Nb Nb Al Nb C Al Nb Nb Al Nb C Al Nb Nb Al Nb C Al Nb Nb Al Nb C Al Nb Nb Al Nb C Al Nb Nb Al Nb C Al Nb Nb Al Nb C Al Nb Nb Al Nb C Al Nb Nb Al Nb C Al Nb Nb Al Nb C Al Nb Nb Al Nb C Al Nb Nb Al Nb C Al Nb Nb Al Nb C Al Nb Nb Al Nb C Sb Ni Ni Sb Sb Ni Ni Sb Sb Ni Ni Sb Sb Ni Ni Sb Sb Ni Ni Sb Sb Ni Ni Sb Sb Ni Ni Sb Sb Ni Ni Sb Sb Ni Ni Sb Sb Ni Ni Sb Sb Ni Ni Sb Sb Ni Ni Sb Sb Ni Ni Sb Sb Ni Ni Sb Sb Ni Ni Sb Sb Ni Ni Sb Sb Ni Ni Sb Sb Ni Ni Sb Sb Ni Ni Sb Sb Ni Ni Sb Sb Ni Ni Sb Sb Ni Ni Sb Sb Ni Ni Sb Sb Ni Ni Sb Sb Ni Ni Sb Sb Ni Ni Sb Sb Ni Ni Sb Sb Ni Ni Sb Sb Ni Ni Sb Sb Ni Ni Sb Sb Ni Ni Sb Sb Ni Ni Sb", "substrate_atoms": 126, "positions_from_the_learned_potential_A": [[-4.86, 9.17, 7.32], [-0.24, 8.0, 7.54], [-6.8, 11.41, 8.07], [-9.31, 5.97, 8.13], [-12.11, 6.74, 8.75], [-0.9, 9.75, 8.51], [-4.04, 11.13, 8.89], [-2.64, 8.6, 9.15], [-6.21, 9.18, 9.85], [-7.57, 6.57, 9.95], [-1.44, 10.94, 10.34], [-4.42, 7.98, 10.37], [-5.8, 11.88, 10.74], [-10.3, 6.19, 10.92], [-3.84, 9.73, 11.56], [-1.27, 8.35, 11.73], [-5.62, 7.38, 12.13], [-2.65, 11.51, 12.12], [-6.58, 10.13, 12.53], [-7.97, 5.63, 12.69], [-4.43, 12.08, 13.33], [-3.04, 7.58, 13.51], [-2.09, 10.32, 13.91], [-6.14, 13.3, 13.94], [-4.83, 9.29, 14.24], [-0.33, 8.0, 14.51], [-6.78, 11.48, 15.0], [-9.32, 5.87, 15.23], [-12.01, 6.68, 15.83], [-0.94, 9.72, 15.73], [-4.09, 11.07, 15.88], [-2.76, 8.55, 16.3], [-6.17, 9.12, 16.82], [-7.58, 6.67, 16.96], [-1.64, 11.11, 17.25], [-4.39, 7.96, 17.66], [-5.96, 11.71, 17.56], [-9.93, 6.74, 18.4], [-3.93, 10.08, 18.42], [-1.24, 9.05, 19.15], [-5.83, 7.22, 19.05], [-3.96, 12.18, 17.69], [-11.94, 9.17, 7.32], [-7.32, 8.0, 7.54], [0.28, 4.33, 8.07], [4.85, 5.97, 8.13], [2.06, 6.74, 8.75], [-7.98, 9.75, 8.51], [3.04, 4.05, 8.89], [-9.72, 8.6, 9.15], [0.87, 2.1, 9.85], [-7.57, 13.65, 9.95], [-8.52, 10.94, 10.34], [-11.5, 7.98, 10.37], [1.28, 4.8, 10.74], [3.86, 6.19, 10.92], [-10.93, 9.73, 11.56], [-8.36, 8.35, 11.73], [-12.7, 7.38, 12.13], [-9.73, 11.51, 12.12], [0.5, 3.05, 12.53], [-7.97, 12.71, 12.69], [2.66, 4.99, 13.33], [-10.12, 7.58, 13.51], [-9.19, 10.3, 13.88], [0.87, 6.21, 13.9], [-11.91, 9.33, 14.29], [-7.4, 7.97, 14.43], [0.31, 4.41, 15.04], [4.81, 5.82, 15.26], [2.06, 6.79, 15.66], [-7.97, 9.7, 15.62], [3.06, 4.04, 15.99], [-9.76, 8.58, 16.27], [0.92, 2.02, 16.85], [6.56, 6.6, 17.02], [-8.58, 11.0, 17.28], [-11.48, 8.01, 17.56], [1.29, 4.85, 17.57], [3.78, 6.13, 17.98], [-11.02, 9.96, 18.63], [-8.03, 8.87, 18.95], [-12.59, 6.82, 19.02], [-9.6, 11.44, 19.08], [2.22, 9.17, 7.32], [-0.24, 0.92, 7.54], [-6.8, 4.33, 8.07], [-2.23, 5.97, 8.13], [-5.03, 6.74, 8.75], [-0.9, 2.67, 8.51], [-4.04, 4.05, 8.89], [-2.64, 1.52, 9.15], [0.87, 9.18, 9.85], [-0.48, 6.57, 9.95], [-1.44, 3.86, 10.34], [2.66, 7.98, 10.37], [-5.8, 4.8, 10.74], [-3.22, 6.19, 10.92], [-3.84, 2.65, 11.56], [-1.27, 1.27, 11.73], [1.46, 7.38, 12.13], [-2.65, 4.43, 12.12], [0.5, 10.13, 12.53], [-0.89, 5.63, 12.69], [-4.43, 4.99, 13.33], [4.04, 7.58, 13.51], [-2.09, 3.22, 13.9], [-6.19, 6.18, 13.91], [2.26, 9.35, 14.31], [-0.29, 0.86, 14.48], [-6.8, 4.42, 15.12], [-2.28, 5.82, 15.31], [-5.01, 6.75, 15.7], [-0.87, 2.62, 15.65], [-4.05, 4.03, 16.09], [-2.62, 1.42, 16.26], [0.81, 9.16, 17.01], [-0.63, 6.68, 17.12], [-1.38, 3.83, 17.36], [2.64, 7.99, 17.46], [-5.86, 4.72, 17.87], [-3.37, 5.97, 18.08], [-3.62, 2.59, 18.63], [-0.82, 1.34, 18.98], [1.34, 7.18, 19.04], [-2.53, 4.38, 19.11], [-2.46, 3.36, 33.0], [-4.66, 3.83, 31.74], [-2.92, 5.56, 31.74], [-3.34, 7.79, 30.69], [-3.79, 4.69, 29.52], [-6.0, 5.14, 28.36], [-4.23, 6.91, 28.36], [-2.02, 6.47, 27.15], [-2.46, 3.37, 26.09], [-4.68, 3.84, 24.91], [-2.89, 5.56, 24.86], [-3.34, 7.77, 23.71], [-3.79, 4.65, 22.6], [-3.42, 2.48, 21.55], [-1.54, 3.32, 20.24], [-1.85, 6.49, 20.32], [1.08, 6.9, 33.0], [-1.11, 7.37, 31.74], [0.62, 9.1, 31.74], [-6.89, 4.25, 30.69], [-0.25, 8.23, 29.52], [-2.46, 8.68, 28.36], [-0.69, 10.45, 28.36], [-5.56, 2.92, 27.15], [1.08, 6.91, 26.09], [-1.14, 7.33, 24.95], [0.63, 9.14, 24.94], [-6.86, 4.28, 23.69], [-0.27, 8.21, 22.74], [0.24, 6.04, 21.48], [1.92, 7.8, 21.66], [1.34, 9.85, 20.3], [-5.12, 6.02, 33.0], [-7.31, 6.48, 31.74], [-5.58, 8.21, 31.74], [-6.0, 10.45, 30.69], [-6.44, 7.35, 29.52], [-8.66, 7.79, 28.36], [-6.88, 9.57, 28.36], [-4.67, 9.12, 27.15], [-5.12, 6.02, 26.09], [-7.33, 6.46, 24.9], [-5.57, 8.24, 24.86], [-6.02, 10.48, 23.68], [-6.46, 7.3, 22.61], [-6.06, 5.19, 21.33], [-4.13, 6.78, 21.42], [-4.69, 9.08, 20.75], [-1.58, 9.56, 33.0], [-3.77, 10.02, 31.74], [-9.12, 4.67, 31.74], [-9.54, 6.91, 30.69], [-2.9, 10.89, 29.52], [-5.12, 11.33, 28.36], [-10.42, 6.03, 28.36], [-8.21, 5.58, 27.15], [-1.58, 9.56, 26.09], [-3.79, 10.01, 24.87], [-9.09, 4.7, 24.92], [-9.5, 6.88, 23.62], [-2.88, 10.94, 22.64], [-2.38, 8.69, 21.44], [-0.69, 10.4, 21.54], [-8.16, 5.14, 19.9], [-7.77, 8.67, 33.0], [-9.97, 9.14, 31.74], [-8.23, 10.87, 31.74], [5.51, 6.02, 30.69], [-9.1, 10.0, 29.52], [2.85, 3.36, 28.36], [4.63, 5.14, 28.36], [-7.33, 11.78, 27.15], [-7.77, 8.68, 26.09], [-9.96, 9.1, 24.83], [-8.23, 10.93, 24.89], [5.53, 6.03, 23.58], [-9.08, 10.1, 22.61], [-8.31, 7.43, 20.88], [-7.02, 9.51, 21.37], [-7.32, 11.68, 20.04], [-4.23, 12.21, 33.0], [-6.43, 12.68, 31.74], [-11.77, 7.33, 31.74], [1.97, 2.48, 30.69], [-12.64, 6.46, 29.52], [6.39, 6.91, 28.36], [1.08, 1.6, 28.36], [-10.87, 8.24, 27.15], [-4.23, 12.22, 26.09], [-6.45, 12.68, 24.9], [-11.75, 7.34, 24.82], [1.92, 2.48, 23.72], [-12.69, 6.5, 22.51], [-5.16, 11.38, 21.43], [-10.38, 5.94, 21.33], [-10.72, 8.24, 20.72], [3.74, 4.25, 33.0], [1.54, 4.71, 31.74], [3.27, 6.44, 31.74], [2.85, 8.68, 30.69], [2.41, 5.58, 29.52], [0.19, 6.02, 28.36], [1.97, 7.8, 28.36], [4.18, 7.35, 27.15], [3.74, 4.25, 26.09], [1.52, 4.7, 24.95], [3.33, 6.45, 24.87], [2.86, 8.7, 23.8], [2.42, 5.53, 22.65], [2.77, 3.33, 21.56], [4.48, 4.96, 20.9], [4.04, 7.39, 20.44], [0.2, 0.71, 33.0], [-2.0, 1.17, 31.74], [-0.27, 2.9, 31.74], [-0.69, 5.14, 30.69], [-1.13, 2.04, 29.52], [-3.35, 2.48, 28.36], [-1.57, 4.26, 28.36], [0.64, 3.81, 27.15], [0.19, 0.71, 26.09], [-1.99, 1.14, 24.86], [-0.27, 2.93, 24.86], [-0.69, 5.12, 23.66], [-1.1, 2.09, 22.53], [6.39, 6.85, 21.25], [0.85, 1.67, 20.9], [0.81, 4.09, 20.04]], "relaxed_positions_A": [[-4.86, 9.17, 7.32], [-0.24, 8.0, 7.54], [-6.8, 11.41, 8.07], [-9.31, 5.97, 8.13], [-12.11, 6.74, 8.75], [-0.9, 9.75, 8.51], [-4.04, 11.13, 8.89], [-2.64, 8.6, 9.15], [-6.21, 9.18, 9.85], [-7.57, 6.57, 9.95], [-1.44, 10.94, 10.34], [-4.42, 7.98, 10.37], [-5.8, 11.88, 10.74], [-10.3, 6.19, 10.92], [-3.84, 9.73, 11.56], [-1.27, 8.35, 11.73], [-5.62, 7.38, 12.13], [-2.65, 11.51, 12.12], [-6.58, 10.13, 12.53], [-7.97, 5.63, 12.69], [-4.43, 12.08, 13.33], [-3.04, 7.58, 13.51], [-2.1, 10.31, 13.93], [-6.13, 13.31, 13.95], [-4.83, 9.28, 14.25], [-0.34, 7.97, 14.5], [-6.78, 11.48, 15.03], [-9.34, 5.86, 15.25], [-12.03, 6.67, 15.87], [-0.93, 9.71, 15.72], [-4.1, 11.05, 15.89], [-2.74, 8.53, 16.32], [-6.17, 9.12, 16.85], [-7.58, 6.64, 16.98], [-1.6, 11.08, 17.26], [-4.37, 7.95, 17.65], [-5.95, 11.7, 17.6], [-9.94, 6.72, 18.42], [-3.9, 10.08, 18.42], [-1.19, 9.06, 19.18], [-5.79, 7.21, 19.06], [-3.98, 12.16, 17.68], [-11.94, 9.17, 7.32], [-7.32, 8.0, 7.54], [0.28, 4.33, 8.07], [4.85, 5.97, 8.13], [2.06, 6.74, 8.75], [-7.98, 9.75, 8.51], [3.04, 4.05, 8.89], [-9.72, 8.6, 9.15], [0.87, 2.1, 9.85], [-7.57, 13.65, 9.95], [-8.52, 10.94, 10.34], [-11.5, 7.98, 10.37], [1.28, 4.8, 10.74], [3.86, 6.19, 10.92], [-10.93, 9.73, 11.56], [-8.36, 8.35, 11.73], [-12.7, 7.38, 12.13], [-9.73, 11.51, 12.12], [0.5, 3.05, 12.53], [-7.97, 12.71, 12.69], [2.66, 4.99, 13.33], [-10.12, 7.58, 13.51], [-9.18, 10.29, 13.88], [0.87, 6.2, 13.91], [-11.91, 9.32, 14.3], [-7.41, 7.94, 14.44], [0.31, 4.4, 15.05], [4.8, 5.82, 15.26], [2.06, 6.78, 15.68], [-7.96, 9.68, 15.63], [3.05, 4.03, 16.0], [-9.77, 8.58, 16.29], [0.91, 2.03, 16.9], [6.56, 6.59, 17.02], [-8.57, 10.99, 17.27], [-11.49, 8.04, 17.61], [1.28, 4.83, 17.6], [3.77, 6.14, 18.0], [-10.98, 10.0, 18.67], [-7.99, 8.9, 19.04], [-12.59, 6.84, 19.06], [-9.52, 11.5, 19.09], [2.22, 9.17, 7.32], [-0.24, 0.92, 7.54], [-6.8, 4.33, 8.07], [-2.23, 5.97, 8.13], [-5.03, 6.74, 8.75], [-0.9, 2.67, 8.51], [-4.04, 4.05, 8.89], [-2.64, 1.52, 9.15], [0.87, 9.18, 9.85], [-0.48, 6.57, 9.95], [-1.44, 3.86, 10.34], [2.66, 7.98, 10.37], [-5.8, 4.8, 10.74], [-3.22, 6.19, 10.92], [-3.84, 2.65, 11.56], [-1.27, 1.27, 11.73], [1.46, 7.38, 12.13], [-2.65, 4.43, 12.12], [0.5, 10.13, 12.53], [-0.89, 5.63, 12.69], [-4.43, 4.99, 13.33], [4.04, 7.58, 13.51], [-2.09, 3.22, 13.9], [-6.18, 6.19, 13.92], [2.25, 9.35, 14.31], [-0.29, 0.85, 14.48], [-6.79, 4.42, 15.13], [-2.28, 5.8, 15.32], [-5.01, 6.72, 15.75], [-0.87, 2.61, 15.66], [-4.05, 4.0, 16.09], [-2.63, 1.44, 16.25], [0.79, 9.14, 16.98], [-0.63, 6.67, 17.18], [-1.38, 3.8, 17.39], [2.63, 8.0, 17.47], [-5.84, 4.66, 17.89], [-3.35, 5.9, 18.12], [-3.64, 2.57, 18.65], [-0.84, 1.3, 19.01], [1.38, 7.19, 19.1], [-2.51, 4.34, 19.15], [-2.47, 3.36, 33.09], [-4.66, 3.83, 31.82], [-2.93, 5.56, 31.82], [-3.35, 7.79, 30.78], [-3.79, 4.69, 29.61], [-6.01, 5.14, 28.44], [-4.23, 6.91, 28.44], [-2.03, 6.47, 27.24], [-2.47, 3.37, 26.17], [-4.71, 3.84, 24.99], [-2.9, 5.56, 24.92], [-3.34, 7.77, 23.74], [-3.81, 4.66, 22.67], [-3.4, 2.49, 21.61], [-1.49, 3.27, 20.26], [-1.81, 6.55, 20.34], [1.07, 6.9, 33.09], [-1.12, 7.37, 31.82], [0.61, 9.1, 31.82], [-6.89, 4.25, 30.78], [-0.25, 8.24, 29.61], [-2.47, 8.68, 28.44], [-0.69, 10.45, 28.44], [-5.57, 2.93, 27.24], [1.07, 6.91, 26.17], [-1.15, 7.33, 25.01], [0.62, 9.14, 25.0], [-6.87, 4.28, 23.74], [-0.28, 8.21, 22.78], [0.23, 6.02, 21.56], [1.93, 7.78, 21.72], [1.39, 9.85, 20.41], [-5.12, 6.02, 33.09], [-7.32, 6.48, 31.82], [-5.59, 8.22, 31.82], [-6.01, 10.45, 30.78], [-6.45, 7.35, 29.61], [-8.67, 7.79, 28.44], [-6.89, 9.57, 28.44], [-4.68, 9.12, 27.24], [-5.12, 6.02, 26.17], [-7.34, 6.46, 24.97], [-5.56, 8.24, 24.92], [-6.04, 10.48, 23.74], [-6.48, 7.32, 22.66], [-6.07, 5.2, 21.41], [-4.11, 6.79, 21.44], [-4.72, 9.09, 20.75], [-1.58, 9.56, 33.09], [-3.78, 10.02, 31.82], [-9.13, 4.67, 31.82], [-9.55, 6.91, 30.78], [-2.91, 10.89, 29.61], [-5.13, 11.33, 28.44], [-10.43, 6.03, 28.44], [-8.22, 5.58, 27.24], [-1.58, 9.56, 26.17], [-3.8, 10.0, 24.93], [-9.1, 4.7, 25.0], [-9.5, 6.89, 23.68], [-2.88, 10.94, 22.69], [-2.41, 8.73, 21.46], [-0.68, 10.4, 21.57], [-8.1, 5.13, 19.89], [-7.78, 8.67, 33.09], [-9.97, 9.14, 31.82], [-8.24, 10.87, 31.82], [5.5, 6.02, 30.78], [-9.11, 10.01, 29.61], [2.84, 3.37, 28.44], [4.62, 5.14, 28.44], [-7.34, 11.78, 27.24], [-7.78, 8.68, 26.17], [-9.98, 9.1, 24.91], [-8.24, 10.93, 24.97], [5.53, 6.04, 23.66], [-9.1, 10.12, 22.69], [-8.31, 7.4, 20.86], [-7.04, 9.5, 21.46], [-7.33, 11.69, 20.09], [-4.24, 12.21, 33.09], [-6.43, 12.68, 31.82], [-11.78, 7.33, 31.82], [1.96, 2.48, 30.78], [-12.65, 6.46, 29.61], [6.38, 6.91, 28.44], [1.08, 1.6, 28.44], [-10.88, 8.24, 27.24], [-4.24, 12.22, 26.17], [-6.46, 12.67, 24.98], [-11.76, 7.32, 24.87], [1.91, 2.47, 23.78], [-12.69, 6.52, 22.58], [-5.19, 11.38, 21.53], [-10.41, 5.97, 21.44], [-10.7, 8.24, 20.73], [3.73, 4.25, 33.09], [1.53, 4.71, 31.82], [3.27, 6.45, 31.82], [2.84, 8.68, 30.78], [2.4, 5.58, 29.61], [0.18, 6.02, 28.44], [1.96, 7.8, 28.44], [4.17, 7.35, 27.24], [3.73, 4.25, 26.17], [1.5, 4.7, 25.03], [3.33, 6.44, 24.92], [2.86, 8.71, 23.85], [2.41, 5.51, 22.71], [2.75, 3.29, 21.62], [4.43, 4.93, 20.9], [4.05, 7.38, 20.47], [0.19, 0.71, 33.09], [-2.01, 1.17, 31.82], [-0.28, 2.9, 31.82], [-0.7, 5.14, 30.78], [-1.14, 2.04, 29.61], [-3.36, 2.48, 28.44], [-1.58, 4.26, 28.44], [0.63, 3.81, 27.24], [0.19, 0.71, 26.17], [-2.02, 1.14, 24.97], [-0.27, 2.91, 24.92], [-0.7, 5.11, 23.71], [-1.11, 2.09, 22.6], [6.37, 6.85, 21.36], [0.82, 1.68, 20.91], [0.85, 4.11, 20.09]], "largest_force_eV_per_A": 0.039}, "notes_on_the_results": {"warnings": ["The joined cell has rearranged, moving an atom of C in Nb₃Al₂C by 2.1 Å and an atom of Ni in NiSb by 1.6 Å, and another search could end elsewhere.", "Alone, the slab of Nb₃Al₂C has rearranged, moving an atom of C by 1.2 Å. Its bare levels are that slab's, and the work is measured against it."]}, "run_times": ["structure search with the learned potential PET-MAD and D3 (254 atoms): 722 s on 16 vCPUs (Intel Xeon).", "r²SCAN+rVV10 relaxation of a slab in our DFT code, 8 runs (126 to 254 atoms): 201 to 4,528 s each on 16 vCPUs (Intel Xeon).", "r²SCAN+rVV10 single point of a slab in our DFT code, 3 runs (254 atoms): 307 to 457 s each on 60 vCPUs (AMD EPYC, Intel Xeon).", "r²SCAN+rVV10 single point of a slab in our DFT code, 4 runs (126 to 128 atoms): 68 to 346 s each on 16 vCPUs (Intel Xeon)."]}